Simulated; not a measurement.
{"title": "On LaCl₃(10-10), one La atom takes 3 H in exchange for the surface's halide", "sort": "ligand exchange", "process": "A model of a step in thermal atomic layer etching. Materials and reagents are varied systematically, so this pair needn't be a known or workable etch.", "surface": "LaCl₃(10-10). The reacting atom is one of the top La atoms, chosen for its low coordination. It starts with 8 Cl as neighbours, of which no Cl is terminal.", "notation": "Each energy is that of its equation's right side less the left, so it's negative where energy is released. What isn't in square brackets is a gas.", "series": [{"series": "On LaCl₃(10-10), one La atom takes 3 of an anionic ligand in exchange for the surface's halide", "what_changes": "the ligand", "here": "H"}, {"series": "On LaCl₃(10-10), one La atom takes one H after another", "what_changes": "their number", "here": 3}, {"series": "On chlorides, heavier halides and chlorinated surfaces, a metal atom takes as many H as its valence", "what_changes": "the surface", "here": "LaCl₃(10-10)"}], "method": {"slab": "The slab was cut from the crystal, at r²SCAN+rVV10's lattice, as a stoichiometric and nonpolar one whose ending the learned potential PET-MAD chose. Both its sides were relaxed in r²SCAN+rVV10 before its lowest atoms were held. For this record DFT relaxed all but the 24 held atoms of the slab's 96 (La₂₄Cl₇₂), in a periodic cell of 14.92 by 15.09 Å at 60° (1.96 nm²) that is 32.5 Å high.", "dft": "Plane-wave PAW DFT in our DFT code, with a cutoff of 570 eV (around which the plane waves fade out), the Γ point alone, Gaussian smearing of 0.02 eV and a dipole correction. Each gas is one molecule in a box, at the same cutoff. Structures were converged on r²SCAN+rVV10's own forces, to 0.03 eV/Å unless a doubt says otherwise, by our optimiser, in which a learned potential only chooses the next point. Each energy is then a single point with a search for lower electronic states, magnetic ones included. The values in HSE06-D3(BJ), rev-vdW-DF2, RPBE and ωB97M-V are such single points on r²SCAN+rVV10's structures, and not those methods' own minima or saddles. RPBE has no dispersion term, so can put a state that dispersion binds, as it does a large adsorbed molecule, far too high.", "search": "Each changed surface was searched with the potential PET-MAD-S 1.6, learned from r²SCAN without spin, with D3(BJ) added, in 432 to 528 relaxations from random starts, short hot dynamics, ligands placed anew and hops of anions. Only forms in which every ligand is whole and bonded to the reacting atom, and no other metal atom has moved by over 1.6 Å, were counted. Those counts include a deeper search, from new starts and with more moves of anions, for the surface with 2 H on its La atom and 2 Cl fewer, the surface with 3 H on its La atom and 3 Cl fewer and the surface without its La atom and 3 Cl. The vacancy was also searched without the limit on moves, which gained 0.1 eV at most. Molecules' shapes and spins were searched with the learned potential OrbMol-v2. DFT relaxed the lowest one or few of each, and its own lowest is given. A lower form may exist.", "crystal": "The bulk crystal is LaCl₃ in the space group P6_3/m, relaxed in r²SCAN+rVV10, with a 4×4×5 mesh of k-points."}, "known_errors": ["This sort missed our check against the temperatures at which chlorosilanes and TiCl₄ begin to etch fluoride powders, which tests only an order. Over 17 cases, the energy of an atom's whole removal from one flat face in r²SCAN+rVV10 put 28 of 38 like pairs (74%) in the measured order, where the mark was 75% and chance gives 50%. Those cases rest on seven slabs, and no other ligand or sort of surface was tested.", "A search with twice the effort and another seed led DFT to a form of one of the changed surfaces over 0.1 eV lower in 11 of 46 repeated cases (by up to 1.33 eV). Those repeats were made without any deeper search. On halides, slabs with 1.5 to 2.1 times the atoms changed 12 cases' energies by 0.076 eV on average (2.1% of their mean size), and by at most 0.22. VASP, on the same structures and where it found the same total moments, changed 26 cases' energies by 0.035 eV on average (1.3% of their mean size), and by at most 0.18. A finer k-mesh changed 24 cases' energies by 0.007 eV on average (0.2% of their mean size), and by at most 0.08.", "With two or more ligands on the atom, one search alone can miss a far lower form. ", "Molecules and crystals passed our check of the changes between like cases, against measured or tabulated enthalpies, which include the vibrations that these energies lack. r²SCAN+rVV10's mean errors, with their shares of the enthalpies' mean size, were 0.17 eV (5%) for 19 sublimations of halides, 0.10 eV (9%) for 13 gaseous dimers and adducts, 0.31 eV (33%) for 9 gas reactions that each exchange two to four F for Cl (half of it from InF₃ alone) and 0.33 eV (35%) for 4 reactions that form gaseous acetylacetonates. In the first two groups its values mostly lie above the enthalpies. On r²SCAN+rVV10's structures the four shares were 4, 8, 50 and 52% in HSE06-D3(BJ); 11, 10, 39 and 46% in rev-vdW-DF2; 43, 42, 41 and 53% in RPBE; 4, 5, 35 and 24% in ωB97M-V.", "Energies are electronic ones, extrapolated to no smearing, with no zero-point, thermal or entropy terms and no spin–orbit coupling. They hold for this slab and coverage, and the slab's size wasn't varied for this case.", "These are differences between minima. No barrier was calculated, nor any decomposition of the ligands, and each gas is the one written molecule, though some would condense or form larger ones."], "values": [{"quantity": "energy to take up the last ligand from its acid", "definition": "[the surface with 2 H on its La atom and 2 Cl fewer] + H₂ → [the surface with 3 H on its La atom and 3 Cl fewer] + HCl", "eV": {"r²SCAN+rVV10": 2.26, "HSE06-D3(BJ)": 2.18, "rev-vdW-DF2": 2.16, "RPBE": 1.64, "ωB97M-V": 2.23}, "agreement": "The 4 methods with dispersion agree on the sign, and span 0.10 eV, or 4% of r²SCAN+rVV10's value. RPBE, without dispersion, has the same sign as r²SCAN+rVV10."}, {"quantity": "energy for the atom to leave with its ligands", "definition": "[the surface with 3 H on its La atom and 3 Cl fewer] → [the surface without its La atom and 3 Cl] + LaH₃", "eV": {"r²SCAN+rVV10": 5.54, "HSE06-D3(BJ)": 5.59, "rev-vdW-DF2": 5.22, "RPBE": 4.17, "ωB97M-V": 5.83}, "agreement": "The 4 methods with dispersion agree on the sign, and span 0.61 eV, or 11% of r²SCAN+rVV10's value. RPBE, without dispersion, has the same sign as r²SCAN+rVV10."}, {"quantity": "energy for the atom to leave as its plain halide", "definition": "[the starting surface] → [the surface without its La atom and 3 Cl] + LaCl₃", "eV": {"r²SCAN+rVV10": 4.93, "HSE06-D3(BJ)": 5.1, "rev-vdW-DF2": 4.51, "RPBE": 2.21, "ωB97M-V": 5.44}, "agreement": "The 4 methods with dispersion agree on the sign, and span 0.93 eV, or 19% of r²SCAN+rVV10's value. RPBE, without dispersion, has the same sign as r²SCAN+rVV10."}, {"quantity": "energy of the whole removal from this site", "definition": "[the starting surface] + 3 H₂ → [the surface without its La atom and 3 Cl] + LaH₃ + 3 HCl", "eV": {"r²SCAN+rVV10": 12.45, "HSE06-D3(BJ)": 12.28, "rev-vdW-DF2": 11.83, "RPBE": 9.25, "ωB97M-V": 12.66}, "agreement": "The 4 methods with dispersion agree on the sign, and span 0.83 eV, or 7% of r²SCAN+rVV10's value. RPBE, without dispersion, has the same sign as r²SCAN+rVV10."}, {"quantity": "energy of the whole removal from the bulk crystal", "definition": "[one La atom's share of the bulk crystal] + 3 H₂ → LaH₃ + 3 HCl", "eV": {"r²SCAN+rVV10": 11.02, "HSE06-D3(BJ)": 10.83, "rev-vdW-DF2": 10.51, "RPBE": 8.54, "ωB97M-V": 11.01}, "agreement": "The 4 methods with dispersion agree on the sign, and span 0.51 eV, or 5% of r²SCAN+rVV10's value. RPBE, without dispersion, has the same sign as r²SCAN+rVV10."}], "notes": ["In the search for the surface with 2 H on its La atom and 2 Cl fewer, the learned potential met a form 1.52 eV below its own lowest, in which a ligand broke up or bonded to another atom than a metal's, and which DFT didn't calculate. That potential is unreliable where electrons pass to such a metal: it put a hydride on ZrF₄ 2.2 eV lower with its H moved to an F, which in r²SCAN+rVV10 is 2.7 eV higher.", "With 2 H, a form with a ligand on a neighbouring atom may lie lower.", "With 2 H, 1 H lies under the surface, and no way there was calculated. So that state's energy isn't that of binding on top.", "In the search for the surface with 3 H on its La atom and 3 Cl fewer, the learned potential met a form 1.55 eV below its own lowest, in which a ligand broke up or bonded to another atom than a metal's, and which DFT didn't calculate. That potential is unreliable where electrons pass to such a metal: it put a hydride on ZrF₄ 2.2 eV lower with its H moved to an F, which in r²SCAN+rVV10 is 2.7 eV higher.", "With 3 H, a form with a ligand on a neighbouring atom may lie lower.", "With 3 H, 2 H lie under the surface, and no way there was calculated. So that state's energy isn't that of binding on top."], "states": {"about": "All of these are r²SCAN+rVV10's, unless a key names another method. An atom's number is its place in the cell, and a bonded neighbour is any atom within about 1.3 times the sum of the covalent radii. A slab's gap and edges are those of the whole thin slab at its k-points, surface states and underside included, so they aren't the material's own. Where a molecule has no bound empty level, its LUMO is a state of its box. The dipole is the whole cell's, and is positive where its positive end is on top. Numbers differ from state to state. Positions are those of the reacting atom, its ligands and their bonded neighbours, or of the atoms around a vacancy, with the vacuum along +z.", "each": [{"state": "the starting surface", "formula": "La₂₄Cl₇₂", "bonded_neighbours_Å": {"La22": "8 Cl at 2.87 to 3.00"}, "bonds_that_tie_it_to_the_surface_Å": {"La22": [2.87, 2.87, 2.89, 2.93, 2.95, 2.95, 3.0, 3.0]}, "bader_charges_e": {"La22": 2.14}, "gap_eV": {"r²SCAN+rVV10": 4.34, "HSE06-D3(BJ)": 5.71}, "band_edges_from_the_vacuum_eV": {"r²SCAN+rVV10": {"highest_filled": -8.01, "lowest_empty": -3.68}, "HSE06-D3(BJ)": {"highest_filled": -8.57, "lowest_empty": -2.87}}, "dipole_e_Å": -0.01, "positions_Å": "La22 11.19 1.09 16.20; Cl56 10.42 -1.09 14.37; Cl57 13.23 -1.09 16.48; Cl65 12.98 1.09 13.88; Cl75 10.42 3.28 14.37; Cl76 13.23 3.28 16.48; Cl77 8.31 1.09 15.90; Cl85 10.32 -1.09 17.85; Cl89 10.31 3.28 17.85"}, {"state": "the surface with 2 H on its La atom and 2 Cl fewer", "formula": "La₂₄H₂Cl₇₀", "other_starts_relaxed_by_dft_lie_higher_by_eV": [0.0, 0.12, 0.12, 0.12, 0.14], "bonded_neighbours_Å": {"La22": "H95 2.46, H96 2.50, Cl84 2.82, Cl88 2.84, Cl74 2.93, Cl64 2.94, Cl56 3.01, Cl75 3.17"}, "bonds_that_tie_it_to_the_surface_Å": {"La22": [2.82, 2.84, 2.93, 2.94, 3.01, 3.17]}, "ligands'_bonds_to_metal_atoms_Å": ["H: H95–La13 2.52, H95–La21 2.61, H95–La22 2.46", "H: H96–La13 2.49, H96–La22 2.50"], "rise_from_its_starting_place_Å": -0.24, "bader_charges_e": {"La22": 2.1, "H95": -0.63, "H96": -0.64, "sum over the ligands": -1.27}, "gap_eV": {"r²SCAN+rVV10": 3.93, "HSE06-D3(BJ)": 5.22}, "dipole_e_Å": 0.02}, {"state": "the surface with 3 H on its La atom and 3 Cl fewer", "formula": "La₂₄H₃Cl₆₉", "other_starts_relaxed_by_dft_lie_higher_by_eV": [0.0, 0.0, 0.13, 0.16, 0.17, 0.21], "bonded_neighbours_Å": {"La22": "H95 2.40, H96 2.53, H94 2.54, Cl56 2.84, Cl74 2.84, Cl64 2.94, Cl86 3.07, Cl82 3.07"}, "bonds_that_tie_it_to_the_surface_Å": {"La22": [2.84, 2.84, 2.94, 3.07, 3.07]}, "ligands'_bonds_to_metal_atoms_Å": ["H: H94–La20 2.69, H94–La21 2.44, H94–La22 2.54", "H: H95–La13 2.52, H95–La21 2.52, H95–La22 2.40", "H: H96–La13 2.44, H96–La22 2.53"], "rise_from_its_starting_place_Å": -0.35, "bader_charges_e": {"La22": 2.08, "H94": -0.63, "H95": -0.63, "H96": -0.63, "sum over the ligands": -1.89}, "gap_eV": {"r²SCAN+rVV10": 3.87, "HSE06-D3(BJ)": 5.15}, "band_edges_from_the_vacuum_eV": {"r²SCAN+rVV10": {"highest_filled": -7.62, "lowest_empty": -3.75}, "HSE06-D3(BJ)": {"highest_filled": -8.08, "lowest_empty": -2.93}}, "dipole_e_Å": -0.08, "positions_Å": "La13 7.53 -1.01 14.17; La20 10.92 5.37 16.07; La21 7.53 3.20 14.16; La22 10.67 1.09 15.85; Cl56 9.88 -0.96 17.64; Cl64 12.69 1.09 13.71; Cl74 9.88 3.15 17.64; Cl82 12.86 -1.02 16.32; Cl86 12.86 3.20 16.32; H94 9.90 3.25 14.77; H95 8.35 1.09 15.28; H96 9.90 -1.07 14.77"}, {"state": "H₂", "formula": "H₂", "bonded_neighbours_Å": {"H1": "H2 0.74"}, "bader_charges_e": {"H1": 0.0, "H2": 0.0}}, {"state": "HCl", "formula": "HCl", "bonded_neighbours_Å": {"H1": "Cl2 1.28"}, "bader_charges_e": {"H1": 0.29, "Cl2": -0.29}}, {"state": "the surface without its La atom and 3 Cl", "formula": "La₂₃Cl₆₉", "other_starts_relaxed_by_dft_lie_higher_by_eV": [0.01, 0.19, 0.56], "bonded_neighbours_Å": {"Cl55": "La13 2.77, La14 2.88", "Cl73": "La21 2.77, La20 2.88", "Cl63": "La17 2.80, La16 2.80", "Cl85": "La20 2.76, La16 2.98", "Cl81": "La14 2.76, La17 2.98", "La14": "Cl81 2.76, Cl54 2.85, Cl55 2.88, Cl59 2.89, Cl82 2.90, Cl56 2.90, Cl76 2.94", "La20": "Cl85 2.76, Cl61 2.85, Cl73 2.88, Cl84 2.89, Cl68 2.89, Cl70 2.90, Cl69 2.93", "La16": "9 Cl at 2.80 to 3.09"}, "gap_eV": {"r²SCAN+rVV10": 4.16, "HSE06-D3(BJ)": 5.48}, "dipole_e_Å": 0.16, "positions_Å": "La14 18.58 9.74 15.98; La16 22.20 16.32 14.21; La20 18.58 18.67 15.98; Cl55 17.50 12.23 15.02; Cl63 20.38 14.20 14.05; Cl73 17.50 16.18 15.02; Cl81 20.50 11.62 16.61; Cl85 20.50 16.79 16.61"}, {"state": "LaH₃", "formula": "LaH₃", "bonded_neighbours_Å": {"La1": "H4 2.09, H2 2.09, H3 2.09"}, "bader_charges_e": {"La1": 1.87, "H2": -0.62, "H3": -0.62, "H4": -0.62}, "homo_lumo_gap_eV": {"r²SCAN+rVV10": 3.65, "HSE06-D3(BJ)": 4.11}, "positions_Å": "La1 8.52 8.62 8.59; H2 6.72 9.16 9.51; H3 9.23 6.79 9.32; H4 8.33 8.59 6.51"}, {"state": "LaCl₃", "formula": "LaCl₃", "bonded_neighbours_Å": {"La1": "Cl3 2.58, Cl4 2.58, Cl2 2.58"}, "bader_charges_e": {"La1": 2.07, "Cl4": -0.69}}]}, "run_times": ["r²SCAN+rVV10 relaxation in our DFT code, with the learned potential PET-MAD choosing the steps, 22 runs (92 to 96 atoms): 38 to 187 s each on 16 vCPUs (AMD EPYC, Intel Xeon).", "r²SCAN+rVV10 single point in our DFT code, with a search for lower electronic states, 22 runs (92 to 96 atoms): 75 to 197 s each on 16 vCPUs (AMD EPYC, Intel Xeon).", "search for low forms with the learned potential PET-MAD and D3(BJ), 9 runs (92 to 96 atoms): 737 to 2,035 s each on 16 vCPUs (AMD EPYC, Intel Xeon).", "search for low forms with the learned potential PET-MAD and D3(BJ) (96 atoms): 1,406 s on 32 vCPUs (AMD EPYC).", "rev-vdW-DF2 single point in our DFT code, with a search for lower electronic states, 5 runs (92 to 96 atoms): 58 to 207 s each on 16 vCPUs (AMD EPYC, Intel Xeon).", "RPBE single point in our DFT code, with a search for lower electronic states, 5 runs (92 to 96 atoms): 40 to 77 s each on 16 vCPUs (AMD EPYC).", "HSE06-D3(BJ) single point in our DFT code, with a search for lower electronic states, 3 runs (92 to 96 atoms): 18 to 22 s each on one H200.", "ωB97M-V single point in our DFT code, with a search for lower electronic states (96 atoms): 46 s on one H100.", "HSE06-D3(BJ) single point in our DFT code, with a search for lower electronic states, 2 runs (96 atoms): 351 to 470 s each on 16 vCPUs (AMD EPYC).", "a run of our DFT code that needed more memory, 2 runs (96 atoms): 1,177 to 2,063 s each on 16 vCPUs (Intel Xeon).", "ωB97M-V single point in our DFT code, with a search for lower electronic states, 2 runs (96 atoms): 1,762 to 2,516 s each on 32 vCPUs (AMD EPYC 9755, Intel Xeon).", "search for a molecule's low forms with the learned potential OrbMol-v2, 4 runs (2 to 4 atoms): 9 to 16 s each on 8 vCPUs (AMD EPYC, Intel Xeon).", "r²SCAN+rVV10 relaxation of a molecule in our DFT code, with the learned potential OrbMol-v2 choosing the steps, 4 runs (2 to 4 atoms): 10 to 21 s each on 16 vCPUs (AMD EPYC).", "r²SCAN+rVV10 single point of a molecule in our DFT code, with a search for lower electronic states, 4 runs (2 to 4 atoms): 37 to 42 s each on 8 vCPUs (AMD EPYC).", "rev-vdW-DF2 single point of a molecule in our DFT code, with a search for lower electronic states, 4 runs (2 to 4 atoms): 16 to 26 s each on 8 vCPUs (AMD EPYC).", "RPBE single point of a molecule in our DFT code, with a search for lower electronic states, 4 runs (2 to 4 atoms): 8 to 13 s each on 8 vCPUs (AMD EPYC).", "HSE06-D3(BJ) single point of a molecule in our DFT code, with a search for lower electronic states, 4 runs (2 to 4 atoms): 17 to 31 s each on 8 vCPUs (AMD EPYC).", "ωB97M-V single point of a molecule in our DFT code, with a search for lower electronic states, 4 runs (2 to 4 atoms): 60 to 84 s each on 8 vCPUs (AMD EPYC).", "ωB97M-V single point in our DFT code, with a search for lower electronic states, 2 runs (92 atoms): 45 to 48 s each on one H200.", "r²SCAN+rVV10 single point of the bulk crystal in our DFT code, with a search for lower electronic states (8 atoms): 7 s on 16 vCPUs (AMD EPYC).", "rev-vdW-DF2 single point of the bulk crystal in our DFT code, with a search for lower electronic states (8 atoms): 5 s on 16 vCPUs (AMD EPYC).", "RPBE single point of the bulk crystal in our DFT code, with a search for lower electronic states (8 atoms): 5 s on 16 vCPUs (AMD EPYC).", "HSE06-D3(BJ) single point of the bulk crystal in our DFT code, with a search for lower electronic states (8 atoms): 97 s on 16 vCPUs (AMD EPYC).", "ωB97M-V single point of the bulk crystal in our DFT code, with a search for lower electronic states (8 atoms): 18 s on one H200."]}